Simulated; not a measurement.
{"formula": "ScMo4", "space_group": "I4/m", "property": "relaxed structure and formation energy", "method": {"name": "r²SCAN", "program": "dft", "known_error": "On alloys and other crystals with few anions or none in our tests, it missed measured formation enthalpies by 0.05 eV per atom and volumes by 1.5% on average. Its competing phases and elements may have used any of our builds. Put on one zero, their energies agreed within 0.13 meV per atom in nine of ten, but about one magnetic run in fifty ended in another state."}, "notes": ["A learned potential took the relaxation's first steps, and DFT finished it. No distortion of lower symmetry was looked for, except any that an order of spins or orbitals brings, so the crystal may be unstable against one.", "The hull is built from a list of measured and predicted phases of these elements, in the same method. Most of those were relaxed by a learned potential and then loosely by DFT, which in a few left the potential's cell as it was.", "In our tests the cohesive energies of 22 transition metals missed by 0.4 eV per atom on average, and a compound carries its elements' errors in proportion.", "The states at the Fermi level are averaged over about 0.1 eV.", "The formation energy is relative to hcp Sc (ferromagnetic in r²SCAN, unlike the real metal; the moments lower that metal by about 40 meV per Sc atom) and bcc Mo.", "Our list of phases has no other structure of this formula, so none was compared."], "values": {"formation_energy_eV_per_atom": 0.054, "energy_above_hull_meV_per_atom": 54, "cohesive_energy_eV_per_atom": 5.26, "band_gap_eV": 0.0, "states_at_fermi_level_per_eV_per_atom": 0.82, "unenhanced_sommerfeld_coefficient_mJ_per_K2_per_mol_of_atoms": 1.93, "density_g_per_cm3": 8.67, "volume_Å3_per_atom": 16.43, "magnetic_order": "none", "dimensions_of_bonding": 3, "is_polar": false, "nearest_neighbours_Å": {"Mo–Mo": 2.72, "Sc–Mo": 2.85}, "neighbours": {"Sc": "12 Mo (8 at 2.85 and 4 at 3.13 Å) and 2 Sc at 3.18 Å", "Mo": "11 Mo (6 at 2.72 to 2.75 and 5 at 3.11 to 3.35 Å) and 3 Sc (2 at 2.85 and 1 at 3.13 Å)"}, "lowest_mixture_of_other_formulas": [{"formula": "Mo", "share_of_atoms": 0.8}, {"formula": "Sc", "share_of_atoms": 0.2}], "energy_above_that_mixture_meV_per_atom": 54}, "structure": {"cell": {"a": 7.187, "c": 3.181}, "sites": [["Sc", "2a", 0, 0, 0], ["Mo", "8h", 0.1884, 0.3933, 0]], "relaxed_in": "r²SCAN", "before_relaxation": {"source": "a calculated one from the Alexandria database", "space_group": "I4/m", "cell": {"a": 7.217, "c": 3.185}, "sites": [["Sc", "2a", 0, 0, 0], ["Mo", "8h", 0.1892, 0.3938, 0]]}}, "notes_on_the_results": {"notes": ["The relaxed crystal is itself among the listed phases, one from Alexandria.", "No lower state came from starting with parallel or opposed spins."]}, "run_times": {"relaxation_and_ground_state": ["The learned potential PET-MAD, first guess at the structure, which DFT may not use (5 atoms): 15 s on 4 vCPUs (AMD EPYC).", "r²SCAN single point, 13 runs: from 5 s (5 atoms, 375 k-points, light settings) to 18 s (5 atoms, 375 k-points, spin-polarised, light settings) on 4 vCPUs (AMD EPYC), summing to 2.1 min.", "r²SCAN single point, 3 runs (10 atoms, 192 k-points, spin-polarised, light settings): 7 to 11 s each on 16 vCPUs (AMD EPYC), summing to 26 s.", "r²SCAN relaxation (5 atoms, 648 k-points, 6 steps): 16 s on 4 vCPUs (AMD EPYC).", "r²SCAN relaxation (5 atoms, 1,029 k-points, 4 steps): 10 s on 16 vCPUs (AMD EPYC).", "r²SCAN single point with band energies (5 atoms, 648 k-points, bands at 409 k-points): 15 s on 4 vCPUs (AMD EPYC).", "Together these used 21 vCPU-minutes."]}}